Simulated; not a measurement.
{"formula": "Ca3Zn2In3", "space_group": "Cmcm", "property": "electric field gradients and quadrupole couplings", "method": {"name": "r²SCAN", "program": "dft", "known_error": "In our tests on 74 crystals, 83 quadrupole couplings of various elements lay typically 10% from the measured ones, and within 25% four times in five, though small ones can be far off."}, "notes": ["The gradients are for atoms at rest. Vzz is the tensor's principal value of largest size. A coupling is the size of eQVzz/h, for the isotope's tabulated quadrupole moment Q (Stone, IAEA, INDC(NDS)-0833, 2021). A site's number counts its element's sites in the structure's order.", "Spin–orbit coupling is left out, which can move the gradients at and beside In. In our tests it moved some heavy elements' by next to nothing, and Bi's in Bi₂Se₃ by over half."], "caution": "Some of these results are doubtful; see the notes after them.", "structure": {"cell": {"a": 4.617, "b": 11.255, "c": 15.73}, "sites": [["Ca", "4c", 0, 0.1364, 0.25], ["Ca", "8f", 0, 0.4148, 0.1085], ["Zn", "8f", 0, 0.2914, 0.6041], ["In", "4c", 0, 0.8458, 0.25], ["In", "8f", 0, 0.1233, 0.0386]], "relaxed_in": "r²SCAN", "starting_structure": "a calculated one from the Alexandria database"}, "values": {"sites": {"Ca1": {"Vzz_1e21_V_per_m2": 1.21, "asymmetry": 0.1, "isotope": "43Ca", "quadrupole_coupling_size_MHz": 1.2, "highest_NQR_line_MHz": 0.256}, "Ca2": {"Vzz_1e21_V_per_m2": 0.95, "asymmetry": 0.3, "isotope": "43Ca", "quadrupole_coupling_size_MHz": 0.939, "highest_NQR_line_MHz": 0.199}, "Zn": {"Vzz_1e21_V_per_m2": 3.43, "asymmetry": 0.14, "isotope": "67Zn", "quadrupole_coupling_size_MHz": 10.1, "highest_NQR_line_MHz": 3.03}, "In1": {"Vzz_1e21_V_per_m2": -6.09, "asymmetry": 0.45, "Vzz_axis": "along b", "isotope": "115In", "quadrupole_coupling_size_MHz": 114, "highest_NQR_line_MHz": 18.6}, "In2": {"Vzz_1e21_V_per_m2": 9.71, "asymmetry": 0.44, "Vzz_axis": "at 79° to its shortest bond (to Zn)", "isotope": "115In", "quadrupole_coupling_size_MHz": 181, "highest_NQR_line_MHz": 29.7}}}, "ground_state": {"method": "r²SCAN", "program": "dft", "energy_above_hull_meV_per_atom": 27, "magnetic_order": "none"}, "notes_on_the_results": {"notes": ["By Löwdin's projections, In1's p orbital along the axis of Vzz holds 1.09 electrons, and the two across it 0.94 each on average; In2's p orbital along the axis of Vzz holds 0.82 electrons, and the two across it 1.00 each on average. These counts move charge from anions to cations, so they compare only between sites with like neighbours, and to about 0.03 electron. In our tests an imbalance of under 0.2 electron followed the gradient poorly.", "At Ca1, Ca2 and Zn, a coarser mesh of k-points may change the gradient by up to a quarter, or by 0.04 × 10²¹ V/m² where it is small."]}, "run_times": {"this_property": ["r²SCAN single point with electric field gradients, 2 runs (16 atoms): 15 s (288 k-points) and 19 s (480 k-points) on 16 vCPUs (AMD EPYC).", "r²SCAN single point (16 atoms, 288 k-points): 27 s on 16 vCPUs (AMD EPYC).", "Together these used 16 vCPU-minutes."]}}